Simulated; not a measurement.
{"formula": "C16H10O4", "space_group": "P2_1/c", "property": "relaxed structure and formation energy", "method": {"name": "r²SCAN+rVV10", "program": "dft", "known_error": "On molecular and organic crystals with hydrogen in our tests, none with a Hubbard U, it put 14 formation energies 0.1 eV per atom below their measured enthalpies, and made volumes 5% too small, on average. Its competing phases and elements may have used any of our builds. Put on one zero, their energies agreed within 0.13 meV per atom in nine of ten, but about one magnetic run in fifty ended in another state."}, "notes": ["The hull is built from a list of measured and predicted phases of these elements, in the same method. Most of those were relaxed by a learned potential and then loosely by DFT, which in a few left the potential's cell as it was.", "The formation energy leaves out zero-point energy, which matters with so much hydrogen.", "The cohesive energy is relative to free atoms, and not to free molecules.", "An organic compound can lie far above the hull and still keep, since its bonds change only over high barriers.", "The groups are judged by their atoms' distances, and leave out bonds to metals.", "A label such as C1 counts that element's sites, in the structure's order.", "The formation energy is relative to graphite, H₂ molecules and O₂ molecules.", "Our list of phases has no other structure of this formula, so none was compared."], "caution": "Some of these results are doubtful; see the notes after them.", "values": {"formation_energy_eV_per_atom": -0.122, "energy_above_hull_meV_per_atom": 326, "cohesive_energy_eV_per_atom": 5.39, "band_gap_eV": 1.97, "gap_is_direct": false, "least_direct_gap_eV": 1.98, "density_g_per_cm3": 1.53, "volume_Å3_per_atom": 9.6, "magnetic_order": "none", "covalent_groups_of_non_metals_per_formula_unit": {"C16H10O4": 1}, "dimensions_of_bonding": 0, "is_polar": false, "nearest_neighbours_Å": {"C–H": 1.08, "C–O": 1.36}, "neighbours": {"C1, C4 and C5": "1 O at 1.37 Å and 2 C at 1.37 to 1.42 Å", "C2, C3, C6 and C8": "1 H at 1.08 Å and 2 C at 1.36 to 1.42 Å (C–C–C 106 to 107°)", "C7": "1 H at 1.08 Å, 1 C at 1.36 Å and 1 O at 1.36 Å (C–C–O 110°)", "H1, H2, H3, H4 and H5": "1 C at 1.08 Å", "O1 and O2": "2 C at 1.36 to 1.37 Å (107° apart)"}, "lowest_mixture_of_other_formulas": [{"formula": "C", "share_of_atoms": 0.517}, {"formula": "H2O", "space_group": "R-3", "share_of_atoms": 0.4, "formation_energy_eV_per_atom": -1.067, "structure_is_from": "the Materials Project"}, {"formula": "CH4", "space_group": "I-43m", "share_of_atoms": 0.083, "formation_energy_eV_per_atom": -0.258, "structure_is_from": "the Materials Project"}], "energy_above_that_mixture_meV_per_atom": 326}, "structure": {"cell": {"a": 10.993, "b": 5.321, "c": 10.802, "beta": 114.25}, "sites": [["C", "4e", 0.0401, 0.1012, 0.4958], ["C", "4e", 0.0547, 0.2171, 0.3893], ["C", "4e", 0.1482, 0.0869, 0.9458], ["C", "4e", 0.1854, 0.0951, 0.0834], ["C", "4e", 0.2733, 0.556, 0.6918], ["C", "4e", 0.3219, 0.5412, 0.8305], ["C", "4e", 0.4036, 0.6164, 0.2721], ["C", "4e", 0.4064, 0.7465, 0.3817], ["H", "4e", 0.0051, 0.1666, 0.2837], ["H", "4e", 0.1858, 0.5438, 0.3935], ["H", "4e", 0.2991, 0.1025, 0.3879], ["H", "4e", 0.448, 0.0561, 0.7585], ["H", "4e", 0.4613, 0.6988, 0.4871], ["O", "4e", 0.1203, 0.2141, 0.6155], ["O", "4e", 0.323, 0.7348, 0.1551]], "relaxed_in": "r²SCAN+rVV10", "before_relaxation": {"source": "a measured one from the Crystallography Open Database", "space_group": "P2_1/c", "cell": {"a": 11.234, "b": 5.358, "c": 10.986, "beta": 114.83}, "sites": [["C", "4e", 0.0394, 0.1009, 0.495], ["C", "4e", 0.0552, 0.2111, 0.3917], ["C", "4e", 0.148, 0.0948, 0.9466], ["C", "4e", 0.1831, 0.0974, 0.0816], ["C", "4e", 0.2714, 0.5535, 0.6902], ["C", "4e", 0.3176, 0.5429, 0.8252], ["C", "4e", 0.4021, 0.624, 0.2702], ["C", "4e", 0.4026, 0.7495, 0.3769], ["H", "4e", 0.0121, 0.1665, 0.2997], ["H", "4e", 0.1794, 0.5153, 0.399], ["H", "4e", 0.2971, 0.0798, 0.3759], ["H", "4e", 0.4499, 0.0248, 0.7752], ["H", "4e", 0.4505, 0.7073, 0.4687], ["O", "4e", 0.1187, 0.2148, 0.6143], ["O", "4e", 0.3225, 0.7423, 0.1532]]}}, "measured": ["Measured at 100 K: a = 11.234 Å, b = 5.358 Å, c = 10.986 Å and β = 114.83° (Journal of the American Chemical Society, 2010; COD 4101913). The relaxed volume is 4.0% smaller. In the measured cell, the relaxed fractional coordinates put every atom but H within 0.06 Å of its measured place, and every H within 0.25 Å. A measured place of H is often rough, above all where it was found with X-rays, which hardly see H and put it too near the atom that it is bonded to."], "notes_on_the_results": {"notes": ["DFT reaches this structure both by itself and after a learned potential has taken the relaxation's first steps. No distortion of lower symmetry was looked for, except any that an order of spins or orbitals brings, so the crystal may be unstable against one.", "The strongest bonds, judged by their lengths, form separate C₁₆H₁₀O₄ groups, and the shortest contact between those is H–H at 2.25 Å. Between atoms other than H it is O–O at 3.17 Å.", "No moments survive from a start with parallel spins.", "The band gap is indirect, from Γ to a point near k = (0.12, 0.03, −0.47). At their nearest, the two edges' k-points lie 0.28 Å⁻¹ apart. The least direct gap lies at Γ. Here k is in the reciprocal axes of the conventional cell.", "In our tests on crystals of molecules, so narrow a gap in r²SCAN+rVV10 was typically 25 to 40% narrower than HSE06's, which may itself be too narrow."]}, "run_times": {"relaxation_and_ground_state": ["The learned potential PET-MAD, first guess at the structure, which DFT may not use (60 atoms): 54 s on 4 vCPUs (AMD EPYC).", "r²SCAN+rVV10 single point, 2 runs (60 atoms, spin-polarised): 16 s (16 k-points) and 17 s (24 k-points) on 16 vCPUs (AMD EPYC).", "r²SCAN+rVV10 relaxation, 5 runs (60 atoms): from 14 s (12 k-points, 10 steps) to 31 s (16 k-points, 15 steps) on 16 vCPUs, summing to 1.7 min.", "r²SCAN+rVV10 single point with band energies, 2 runs (60 atoms, 24 k-points): 14 s (bands at 61 k-points) and 18 s (bands at 21 k-points) on 16 vCPUs.", "Together these used 48 vCPU-minutes."]}}